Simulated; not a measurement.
{"formula": "MnMoO4", "space_group": "P2/c", "property": "the electronic and static permittivities, Born charges and optical vibrations at Γ", "method": {"name": "the dielectric response, starting from the crystal as relaxed in B3LYP", "program": "our DFT code", "run_in": "B3LYP", "as_run": ["Our DFT code calculated the response to a field and the vibrations at Γ by perturbation theory in B3LYP, for the relaxed crystal, in its magnetic order. The force constants come from a coarser k-mesh than usual, on which soft polar vibrations come out too soft."], "by_quantity": ["birefringence: B3LYP, of the electrons alone, at long wavelengths; in size", "refractive index: B3LYP, of the electrons alone, at long wavelengths"], "in_general": "Perturbation theory gives the electronic permittivity and, except in most magnets, the Born charges. Where it can't take the ground state's functional, another stands in. Harmonic vibrations give the ions' part. Against measurements, r²SCAN's electronic permittivity was typically 5% off (HSE06's 2%), at worst 31% high or 66% low, and the top frequency 3%. Across 120 crystals, r²SCAN's static permittivity was typically 4% off below 20, and 21% above. Our DFT code gives the electrons' response and force constants. A repeat uses VASP. Our own scripts take slopes where runs give only forces or Berry phases, impose symmetry and sum rules, find the modes, and apply Gonze and Lee's formulas.", "caveats": ["This is the dense wolframite form. The usual form is in C2/m, and is calculated apart."]}, "notes": ["Our DFT code calculated the response to a field and the vibrations at Γ by perturbation theory in B3LYP, for the relaxed crystal, in its magnetic order. The force constants come from a coarser k-mesh than usual, on which soft polar vibrations come out too soft."], "structure": {"cell": {"a": 4.832, "b": 5.871, "c": 4.977, "beta": 90.54}, "sites": [["Mn", "2e", 0, 0.1915, 0.25], ["Mo", "2f", 0.5, 0.6861, 0.25], ["O", "4g", 0.2512, 0.1296, 0.6013], ["O", "4g", 0.2888, 0.3957, 0.0523]], "relaxed_in": "B3LYP", "starting_structure": "a calculated one from the Materials Project"}, "values": {"electronic_permittivity": 5.36, "static_permittivity": 18.0, "refractive_index": 2.315, "birefringence": 0.253, "lowest_optical_vibration_at_Γ_in_cm⁻¹": 81, "highest_vibration_at_Γ_without_the_longitudinal_shift_in_cm⁻¹": 854, "highest_vibration_at_Γ_with_the_longitudinal_shift_in_cm⁻¹": 886}, "notes_on_the_results": {"notes": ["Electronic permittivity ε∞, with the ions held: 4.71 along b, and from 5.50 to 5.87 in the plane of a and c, with a mean of 5.36. Well below the gap and above the vibrations, the mean gives a refractive index of 2.315, and the birefringence is 0.253.", "Born charges in e, as means over directions: Mn +2.85 (principal values +2.47, +2.66 and +3.41), Mo +6.06 (principal values +5.31, +5.37 and +7.49), O1 −2.11 (principal values −4.08, −1.31 and −0.92), O2 −2.35 (principal values −3.99, −2.10 and −0.96).", "Static permittivity, with the ions free and the cell held: 13.5 along b, and from 17.6 to 22.9 in the plane of a and c, with a mean of 18.0. Of the 12.6 that the ions add to the mean, 2.23 comes from the vibration at 193 cm⁻¹ (kinetic energy 62% Mn and 32% O), 2.13 from that at 139 cm⁻¹ (54% O and 38% Mn) and 1.77 from that at 251 cm⁻¹ (62% O and 30% Mo). The polar vibrations' mean frequency, weighted by what each adds and taken over inverse squares, is 206 cm⁻¹.", "Optical vibrations at Γ, without the longitudinal shift, run from 81 to 854 cm⁻¹, and number 33. The lowest one's kinetic energy is 63% Mo, 22% Mn and 16% O, and the highest one's 91% O. With the field that a long polar wave brings, the highest frequency in any direction is 886 cm⁻¹, and that vibration's kinetic energy is 79% O and 21% Mo."]}, "run_times": {"this_calculation": ["Our DFT code, B3LYP DFPT Γ-point phonons with their ground state (24 atoms, 18 k-points, spin-polarised): 35 min on 32 vCPUs (AMD EPYC).", "Our DFT code, B3LYP single point (24 atoms, 18 k-points, spin-polarised): 37 s on 16 vCPUs (AMD EPYC).", "Our DFT code, B3LYP DFPT permittivity and Born charges with their ground state (24 atoms, 18 k-points, spin-polarised): 23 min on 32 vCPUs (Intel Xeon).", "Together these used 31 vCPU-hours."]}}